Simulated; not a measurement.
{"formula": "Ti6Pt5Ga", "space_group": "C2/m", "property": "orbital make-up of the electronic states", "method": {"name": "r²SCAN, with Löwdin's projections of the states", "program": "our DFT code", "known_error": "In our tests on 61 crystals, our DFT code and VASP agreed within 0.05 eV on a centre and 1 point on a share nine times in ten, but another choice of orbitals often changes a share by 10 to 60% of itself, and typically moves a centre by 0.1 eV, or by 0.3 for an early metal's d and 0.7 for a metal's p."}, "notes": ["Our DFT code projects the states on free atoms' orbitals, made orthogonal by Löwdin's method, and our own script averages over energy, so counts and shares are approximate.", "A shell's centre is the mean energy of the middle 80% of its filled states, over all its element's atoms, and its marks are the means around their 10% and 90% points. Its count includes its share of the bonds, so a formally empty shell has one too.", "Energies are from the Fermi level, and states are counted down to −12 eV, or −17 for Ti 3d, Ga 4s and Ga 4p. A shell may have gaps between its marks, so its centre is a mean and needn't be a level. Weight in a distant band can pull a mark far out, and the centre too.", "Densities of states are of both spins, and are converged to about 5%, except beside narrow peaks and in dips. Those at the Fermi level are averaged over about 0.1 eV, so beside a steep edge they take in its tail.", "The rest of the states lies in shells that aren't named, such as most elements' outer s, or in no orbital, as between the atoms. Most metals' empty p shells aren't projected on, so their neighbours' counts and shares take in part of that weight.", "These states are calculated without spin–orbit coupling, which would split Pt 5d.", "The remaining notes are on the crystal's structure and ground state.", "r²SCAN can give a metal moments that are too large, or that the real one lacks, and can choose the wrong order."], "structure": {"cell": {"a": 13.69, "b": 5.615, "c": 4.813, "beta": 90.96}, "sites": [["Ti", "4g", 0, 0.2484, 0], ["Ti", "8j", 0.1684, 0.2495, 0.6689], ["Pt", "2c", 0, 0, 0.5], ["Pt", "4i", 0.165, 0, 0.1692], ["Pt", "4i", 0.335, 0, 0.8338], ["Ga", "2d", 0, 0.5, 0.5]], "relaxed_in": "r²SCAN", "starting_structure": "a calculated one from the Alexandria database"}, "values": {"filled_shells": {"Ti 3d": {"electrons_per_atom": 2.9, "centre_eV": -2.03, "lower_mark_eV": -5.3, "upper_mark_eV": -0.3}, "Pt 5d": {"electrons_per_atom": 8.9, "centre_eV": -4.16, "lower_mark_eV": -5.7, "upper_mark_eV": -2.3}, "Ga 4s": {"electrons_per_atom": 1.2, "centre_eV": -7.22, "lower_mark_eV": -8.9, "upper_mark_eV": -2.5}, "Ga 4p": {"electrons_per_atom": 2.7, "centre_eV": -3.27, "lower_mark_eV": -6.3, "upper_mark_eV": -1.0}}, "states_at_the_fermi_level_per_eV_per_atom": 0.59, "mean_states_per_eV_per_atom_in_ranges_from_the_fermi_level": {"−1.5 to 0 eV": 0.76, "−0.3 to 0 eV": 0.71, "0 to 0.3 eV": 0.56, "0 to 1.5 eV": 0.94}, "shares_at_the_fermi_level_percent": {"Ti 3d": 69, "Pt 5d": 16, "Ga 4p": 2, "the rest": 13}, "states_at_the_fermi_level_per_eV_per_atom_of_its_element": {"Ti 3d": 0.81, "Pt 5d": 0.22, "Ga 4s": 0.027, "Ga 4p": 0.17}}, "ground_state": {"method": "r²SCAN", "program": "our DFT code", "energy_above_hull_meV_per_atom": 22, "magnetic_order": "antiferromagnetic"}, "notes_on_the_results": {"notes": ["Within 1.5 eV of the Fermi level the density of states, per eV and atom and averaged over about 0.1 eV, is highest (1.28) at +1.05 eV. Within 1.5 eV of the Fermi level it is lowest (0.54) at +0.15 eV."]}, "run_times": {"this_property": ["Our DFT code, r²SCAN single point with density of states (24 atoms, 8×8×8 k-mesh, 14×14×14 k-mesh for the density of states, spin-polarised): 15 min on 16 vCPUs (AMD EPYC)."]}}